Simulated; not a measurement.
{"formula": "KHf(CO3)(PO4)", "space_group": "P2_1", "property": "orbital make-up of the electronic states", "method": {"name": "r²SCAN, with Löwdin's projections of the states", "program": "our DFT code", "known_error": "In our tests on 61 crystals, our DFT code and VASP agreed within 0.05 eV on a centre and 1 point on a share nine times in ten, but another choice of orbitals often changes a share by 10 to 60% of itself, and typically moves a centre by 0.1 eV, or by 0.3 for an early metal's d and 0.7 for a metal's p."}, "notes": ["Our DFT code projects the states on free atoms' orbitals, made orthogonal by Löwdin's method, and our own script averages over energy, so counts and shares are approximate.", "A shell's centre is the mean energy of the middle 80% of its filled states, over all its element's atoms, and its marks are the means around their 10% and 90% points. Its count includes its share of the bonds, so a formally empty shell has one too.", "What a shell has below the lowest energy that is counted, as in the 2s bands of N, O and F, is left out, so its count can be short.", "Energies are from the valence-band top, and states are counted down to −12 eV, or −17 for K 3p. A shell may have gaps between its marks, so its centre is a mean and needn't be a level. Weight in a distant band can pull a mark far out, and the centre too.", "The shares of the highest filled and the lowest empty state are means over any states that are degenerate with them. Those within 0.3 eV can differ, since a flatter band nearby can outweigh that state.", "The rest of the states lies in shells that aren't named, such as most elements' outer s, or in no orbital, as between the atoms. Most metals' empty p shells aren't projected on, so their neighbours' counts and shares take in part of that weight.", "These states are calculated without spin–orbit coupling, which would split Hf 5d.", "The remaining notes are on the crystal's structure and ground state.", "The gap in r²SCAN is typically 20 to 30% too narrow, by our tests."], "caution": "The crystal's structure or ground state is in some doubt; see the notes after the results.", "values": {"filled_shells": {"K 3p": {"electrons_per_atom": 6.0, "centre_eV": -11.32, "lower_mark_eV": -11.4, "upper_mark_eV": -11.2}, "Hf 5d": {"electrons_per_atom": 1.7, "centre_eV": -4.12, "lower_mark_eV": -7.3, "upper_mark_eV": -1.3}, "C 2p": {"electrons_per_atom": 1.4, "centre_eV": -5.14, "lower_mark_eV": -6.0, "upper_mark_eV": -4.2}, "P 3p": {"electrons_per_atom": 1.0, "centre_eV": -5.59, "lower_mark_eV": -6.5, "upper_mark_eV": -2.9}, "O 2p": {"electrons_per_atom": 4.9, "centre_eV": -2.89, "lower_mark_eV": -6.5, "upper_mark_eV": -0.6}}, "shares_within_0.3_eV_of_the_valence_band_top_percent": {"O 2p": 94, "Hf 5d": 3, "the rest": 3}, "shares_within_0.3_eV_of_the_conduction_band_bottom_percent": {"Hf 5d": 74, "O 2p": 9, "P 3p": 4, "C 2p": 2, "the rest": 10}, "shares_of_the_highest_filled_state_percent": {"O 2p": 95, "Hf 5d": 2, "the rest": 2}, "shares_of_the_lowest_empty_state_percent": {"Hf 5d": 74, "P 3p": 8, "O 2p": 7, "C 2p": 1, "the rest": 11}}, "structure": {"cell": {"a": 5.351, "b": 6.595, "c": 9.588, "beta": 83.1}, "sites": [["K", "2a", 0.4253, 0, 0.1278], ["Hf", "2a", 0.2295, 0.1198, 0.6607], ["C", "2a", 0.024, 0.1308, 0.9167], ["P", "2a", 0.215, 0.6223, 0.566], ["O", "2a", 0.0439, 0.1196, 0.488], ["O", "2a", -0.1047, 0.1424, 0.8083], ["O", "2a", -0.0674, 0.1203, 0.0402], ["O", "2a", 0.2388, 0.8097, 0.6571], ["O", "2a", 0.2471, 0.4347, 0.6554], ["O", "2a", 0.4157, 0.626, 0.438], ["O", "2a", 0.2732, 0.1293, 0.8763]], "relaxed_in": "r²SCAN", "starting_structure": "a calculated one from the Materials Project"}, "ground_state": {"method": "r²SCAN", "program": "our DFT code", "energy_above_hull_meV_per_atom": 35, "magnetic_order": "none"}, "notes_on_the_results": {"notes": ["The highest energy at which K 3p holds most of the states is −11.23 eV, and the next band begins 0.50 eV above that.", "The remaining notes are on the crystal's structure and ground state.", "The crystal's relaxation moved far from the starting structure."]}, "run_times": {"this_property": ["Our DFT code, r²SCAN single point with density of states (22 atoms, 60 k-points, 594-point k-mesh for the density of states): 3.2 min on 16 vCPUs (Intel Xeon)."]}}